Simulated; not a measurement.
{"formula": "Ti3NiIr2Zn2Al", "space_group": "Amm2", "property": "orbital make-up of the electronic states", "method": {"name": "r²SCAN, with Löwdin's projections of the states", "program": "our DFT code", "known_error": "In our tests on 61 crystals, our DFT code and VASP agreed within 0.05 eV on a centre and 1 point on a share nine times in ten, but another choice of orbitals often changes a share by 10 to 60% of itself, and typically moves a centre by 0.1 eV, or by 0.3 for an early metal's d and 0.7 for a metal's p."}, "notes": ["Our DFT code projects the states on free atoms' orbitals, made orthogonal by Löwdin's method, and our own script averages over energy, so counts and shares are approximate.", "A shell's centre is the mean energy of the middle 80% of its filled states, over all its element's atoms, and its marks are the means around their 10% and 90% points. Its count includes its share of the bonds, so a formally empty shell has one too.", "In our tests against measurement (in arXiv:1505.05245 and arXiv:2007.11150), r²SCAN put the d states of Zn and Cd 1.6 to 3.2 eV too high.", "Energies are from the Fermi level, and states are counted down to −12 eV, or −17 for Ti 3d, Zn 3d and Al 3p. A shell may have gaps between its marks, so its centre is a mean and needn't be a level. Weight in a distant band can pull a mark far out, and the centre too.", "Densities of states are of both spins, and are converged to about 5%, except beside narrow peaks and in dips. Those at the Fermi level are averaged over about 0.1 eV, so beside a steep edge they take in its tail.", "The rest of the states lies in shells that aren't named, such as most elements' outer s, or in no orbital, as between the atoms. Most metals' empty p shells aren't projected on, so their neighbours' counts and shares take in part of that weight.", "These states are calculated without spin–orbit coupling, which would split Ir 5d."], "caution": "The crystal's structure or ground state is in some doubt; see the notes after the results.", "values": {"filled_shells": {"Ti 3d": {"electrons_per_atom": 3.0, "centre_eV": -2.07, "lower_mark_eV": -5.0, "upper_mark_eV": -0.2}, "Ni 3d": {"electrons_per_atom": 8.9, "centre_eV": -2.03, "lower_mark_eV": -3.2, "upper_mark_eV": -1.0}, "Ir 5d": {"electrons_per_atom": 8.0, "centre_eV": -3.28, "lower_mark_eV": -5.0, "upper_mark_eV": -1.8}, "Zn 3d": {"electrons_per_atom": 9.9, "centre_eV": -7.22, "lower_mark_eV": -7.4, "upper_mark_eV": -6.7}, "Al 3p": {"electrons_per_atom": 2.5, "centre_eV": -3.43, "lower_mark_eV": -6.8, "upper_mark_eV": -0.5}}, "states_at_the_fermi_level_per_eV_per_atom": 0.65, "mean_states_per_eV_per_atom_in_ranges_from_the_fermi_level": {"−1.5 to 0 eV": 0.67, "−0.3 to 0 eV": 0.72, "0 to 0.3 eV": 0.49, "0 to 1.5 eV": 0.6}, "shares_at_the_fermi_level_percent": {"Ti 3d": 55, "Ni 3d": 9, "Ir 5d": 8, "Al 3p": 7, "the rest": 21}, "states_at_the_fermi_level_per_eV_per_atom_of_its_element": {"Ti 3d": 1.07, "Ni 3d": 0.52, "Ir 5d": 0.24, "Zn 3d": 0.013, "Al 3p": 0.41}}, "structure": {"cell": {"a": 2.938, "b": 12.421, "c": 7.13}, "sites": [["Ti", "2a", 0, 0, 0], ["Ti", "4d", 0, 0.1974, 0.4292], ["Ni", "2a", 0, 0, 0.618], ["Ir", "4e", 0.5, 0.1632, 0.1242], ["Zn", "4e", 0.5, 0.1363, 0.7543], ["Al", "2b", 0.5, 0, 0.3544]], "relaxed_in": "r²SCAN", "starting_structure": "a calculated one from the Open Quantum Materials Database"}, "ground_state": {"method": "r²SCAN", "program": "our DFT code", "energy_above_hull_meV_per_atom": 30, "magnetic_order": "ferromagnetic", "kind_of_order_is_decided_in_this_method": false}, "notes_on_the_results": {"notes": ["Within 1.5 eV of the Fermi level the density of states, per eV and atom and averaged over about 0.1 eV, is highest (1.11) at the lower end of that range. Within 1.5 eV of the Fermi level it is lowest (0.32) at +0.90 eV.", "The remaining notes are on the crystal's structure and ground state.", "The magnetic order is undecided, since the lowest states are too close to rank with confidence. DFT often gives a metal weak moments that the real one lacks, so this one's may not be real."]}, "run_times": {"this_property": ["Our DFT code, r²SCAN single point with density of states (9 atoms, 432 k-points, 2,662-point k-mesh for the density of states, spin-polarised): 1.9 min on 16 vCPUs (AMD EPYC)."]}}